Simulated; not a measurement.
{"formula": "Rb2HgNpBr6", "space_group": "R-3", "property": "relaxed structure and formation energy", "method": {"name": "r²SCAN+rVV10", "program": "dft", "known_error": "On compounds of Pa to Cm in our tests, with or without rVV10, it missed over 50 measured formation enthalpies by 0.07 to 0.08 eV per atom and 147 volumes by 2.2% on average."}, "notes": ["A learned potential took the relaxation's first steps, and DFT finished it. No distortion of lower symmetry was looked for, except any that an order of spins or orbitals brings, so the crystal may be unstable against one.", "The values with spin–orbit coupling rest on a further run, with no atom moved and the spins started along c. All the others leave it out. With Pa to Cm we haven't tested the coupling's effect on the formation energy against measurement, and it can differ much between functionals and between programs.", "The hull is built from a list of measured and predicted phases of these elements, in the same method. Most of those were relaxed by a learned potential and then loosely by DFT, which in a few left the potential's cell as it was.", "In our tests the cohesive energies of Th to Cm missed by up to 1 eV per atom.", "Our list of phases has no other structure of this formula, so none was compared.", "A partly filled 5f shell has several states in r²SCAN, and a calculation can end in one that is up to 0.1 eV per atom above the lowest, with another gap and another ranking of the magnetic orders.", "The moments on neptunium are the spins alone, without the orbital moment, which opposes the spin and is usually as large or larger. The real moments on neptunium, and their order, may be quite different, or they may vanish.", "Neptunium has no stable isotope, so this crystal is radioactive.", "Its gap is called direct or indirect in the zone of the magnetic cell, which is twice as large as the crystal's primitive cell and folds its bands. r²SCAN puts the filled 5f levels of neptunium too high and the empty ones too low, so the real gap may be much wider than r²SCAN's, as it was by 1.5 to 2 eV in our tests of three dioxides.", "r²SCAN+rVV10 can choose the wrong magnetic order, or give one to a crystal that really has none."], "caution": "Some of these results are doubtful; see the notes after them.", "structure": {"cell": {"a": 8.799, "c": 16.79}, "sites": [["Rb", "6c", 0, 0, 0.2291], ["Hg", "3a", 0, 0, 0], ["Np", "3b", 0, 0, 0.5], ["Br", "18f", 0.0267, 0.2713, 0.5932]], "relaxed_in": "r²SCAN+rVV10", "before_relaxation": {"source": "a calculated one from the Alexandria database", "space_group": "R3", "cell": {"a": 8.491, "c": 22.691}, "sites": [["Rb", "3a", 0, 0, 0], ["Rb", "3a", 0, 0, 0.4762], ["Hg", "3a", 0, 0, 0.1797], ["Np", "3a", 0, 0, 0.6737], ["Br", "9b", 0.0022, 0.7379, 0.6006], ["Br", "9b", 0.0069, 0.2736, 0.7435]]}}, "values": {"formation_energy_eV_per_atom": -1.603, "energy_above_hull_meV_per_atom": 113, "cohesive_energy_eV_per_atom": 3.22, "band_gap_eV": 1.09, "gap_is_direct": true, "least_direct_gap_eV": 1.09, "density_g_per_cm3": 4.81, "volume_Å3_per_atom": 37.53, "magnetic_order": "antiferromagnetic", "kind_of_order_is_decided_in_this_method": true, "net_moment_μB_per_formula_unit": 0.0, "formation_energy_with_spin_orbit_eV_per_atom": -1.589, "band_gap_with_spin_orbit_eV": 1.02, "dimensions_of_bonding": 3, "is_polar": false, "nearest_neighbours_Å": {"Np–Br": 2.76, "Hg–Br": 3.39, "Rb–Br": 3.51}, "neighbours": {"Rb": "9 Br (3 at 3.51, 3 at 3.75 and 3 at 4.10 Å) and 1 Hg at 3.85 Å", "Hg": "6 Br at 3.39 Å and 2 Rb at 3.85 Å", "Np": "6 Br at 2.76 Å [NpBr₆ octahedron]", "Br": "1 Np at 2.76 Å, 1 Hg at 3.39 Å and 3 Rb (1 at 3.51, 1 at 3.75 and 1 at 4.10 Å)"}, "lowest_mixture_of_other_formulas": [{"formula": "Rb2NpBr5", "space_group": "Pnma", "share_of_atoms": 0.8, "formation_energy_eV_per_atom": -2.021, "structure_is_by_analogy": true}, {"formula": "HgBr", "space_group": "I4/mmm", "share_of_atoms": 0.2, "formation_energy_eV_per_atom": -0.492, "structure_is_from": "the Materials Project"}], "energy_above_that_mixture_meV_per_atom": 113}, "notes_on_the_results": {"notes": ["The crystal's relaxation moved far from the starting structure.", "The crystal's relaxation began in space group R3 with 10 atoms in the primitive cell, and ended within 0.03 Å of the higher symmetry of space group R-3.", "Through its 6 Br, Hg shares corners with 6 Np. Through its 6 Br, Np shares corners with 6 Hg. That count leaves out Rb.", "The formation energy is relative to bcc Rb, solid Hg, α-Np and solid Br₂."]}, "run_times": {"relaxation_and_ground_state": ["The learned potential PET-OMat, first guess at the structure, which DFT may not use (10 atoms): 9 s on 4 vCPUs (AMD EPYC).", "r²SCAN+rVV10 single point, 4 runs (10 atoms): from 32 s (3×3×3 k-mesh, spin-polarised, light settings) to 5.1 min (25 k-points, spin-polarised) on 4 vCPUs (Intel Xeon), summing to 8.5 min.", "r²SCAN+rVV10 single point, 7 runs (spin-polarised, light settings): from 27 s (10 atoms, 4×4×4 k-mesh) to 2.8 min (20 atoms, 16 k-points) on 16 vCPUs (Intel Xeon), summing to 10 min.", "r²SCAN+rVV10 single point (20 atoms, 75 k-points, spin-polarised): 4.9 min on 32 vCPUs (Intel Xeon).", "r²SCAN+rVV10 relaxation, 8 runs (spin-polarised): from 5.6 min (10 atoms, 3×3×3 k-mesh, 13 steps) to 17 min (10 atoms, 25 k-points, 25 steps) on 16 vCPUs (Intel Xeon), summing to 83 min.", "r²SCAN+rVV10 relaxation, 2 runs (20 atoms, spin-polarised): 3.6 min (75 k-points, 2 steps) and 11 min (18 k-points, 11 steps) on 32 vCPUs.", "r²SCAN+rVV10 single point with band energies, 3 runs (20 atoms, spin-polarised): from 6.2 min (12 k-points, bands at 11 k-points) to 15 min (108 k-points, bands at 95 k-points) on 16 vCPUs (Intel Xeon), summing to 34 min.", "r²SCAN+rVV10+SOC single point with band energies (20 atoms, 12 k-points, bands at 11 k-points): 8.0 min on 16 vCPUs (Intel Xeon).", "Together these used 47 vCPU-hours."]}}